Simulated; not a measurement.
{"formula": "Sr2FeWO6", "space_group": "P2_1/c", "property": "barrier to an ion's migration", "of": {"ion": "O", "charge": -2, "mechanism": "vacancy", "path": "the easiest that leads in all three directions"}, "method": {"name": "r²SCAN+U (U = 2.5 eV on Fe and 3 eV on W) in a supercell, on paths from nudged elastic bands in the learned potential PET-OMat", "program": "The DFT code, with UPET 0.3.1 and ASE 3.30 for the paths", "known_error": "For doubly charged ions in magnets we have compared only two barriers with measurements, and r²SCAN+U was within the measured range for Co in CoO, and 0.4 eV above it for Ni in NiO, where half of that came from a saddle that ended in a higher electronic state."}, "notes": ["The barrier is the least energy, above the lowest form of one isolated vacancy, at which the hops that were found join into one network in three directions. The energy to make the vacancy, its binding to other defects, and zero-point motion are left out.", "The supercell has 80 atoms and repeats every 11.2 Å, with the crystal's lattice held. The vacancy is made by removing O²⁻, against a uniform background charge, so no polaron goes with it.", "The potential's own figures come from structures that the learned potential PET-OMat relaxed and DFT didn't. The potential was trained on PBE, and has no notion of charge.", "Within one search, any second potential only recalculates the energies, with no atom moved, and its figures aren't given here.", "An element's sites are numbered in the order in which the structure lists them.", "The search follows a limited number of forms and hops, and can miss a lower path.", "Fixed settings of the search for hops, unless a run says otherwise: BFGS relaxes the defect's forms to 0.015 eV/Å or for 150 steps, whichever comes first. Each hop is first relaxed halfway along, in up to 5 of the roomiest ways past the atoms in between. Only hops that may bear on a barrier, and a few more, get a band, by one of those ways. Another way gets one only if its middle lies below that band's top, so a lower way can be missed. A band starts with 5 to 9 images between its ends, and has springs of 1 eV/Å² and the improved tangent. FIRE moves it to 0.3 eV/Å or for 25 steps, and then, with its top image climbing and looser limits for the others, to 0.04 eV/Å or for 80 steps. A band that passes a resting place is split there. A top image that hasn't settled is then moved on its own, by BFGS. A hop is given up if its ends relax to other places, if over 0.12 eV/Å is left on its top image, or if an atom jumps over 2.2 Å between images. In a larger cell BFGS relaxes each form and saddle to 0.01 eV/Å or for 110 steps, with a saddle kept from moving along its unstable mode, or along its band if none is found. It counts as lost there if its fastest atom's distance to one of its 4 nearest neighbours changes by over 0.3 Å. Any band still running 120 minutes into the search is stopped, and so is any relaxation at 180 minutes.", "Fixed settings of the denser bands in PET-OMat: up to 12 hops that still have no saddle, and may decide the easiest path or the barrier that was asked for, get such bands from two starts, and keep the lower. Those have 7 to 35 images between their ends, whatever number the run has set, and springs of 5 eV/Å². FIRE moves them whole for up to 250 steps, and only then do their top images climb, by BFGS. They are given up 220 minutes into the search, and in this potential the search's other two limits on time are 180 minutes longer than usual.", "Fixed settings of DFT's correction of a hop: it takes up to 10 quasi-Newton steps, which start from the potential's force constants and move no atom over 0.2 Å. They end once the next is predicted to change the energy by under 0.02 eV, or 0.06 after the last that is allowed, and that change is added. A saddle whose first forces reach 0.15 eV/Å (rms) is also tested by a step off it, if any step is left.", "The values leave out spin–orbit coupling.", "The remaining notes are on the crystal's structure and ground state.", "In our tests on oxides, the gap in r²SCAN with a U missed measured ones by 0.5 eV on average, and was about as often too wide as too narrow.", "r²SCAN+U can choose the wrong magnetic order, or give one to a crystal that really has none."], "caution": "Some of these results are doubtful; see the notes after them.", "values": {"barrier_in_all_three_directions_eV": 1.15, "hops_calculated_in_DFT": [{"between": "O2 and O1", "length_Å": 2.97, "saddle_above_the_lowest_form_eV": 1.12}, {"between": "O1 and O3", "length_Å": 2.96, "saddle_above_the_lowest_form_eV": 1.13}, {"between": "O1 and O3", "length_Å": 3.0, "direction": "along ⟨1 2 −2⟩", "saddle_above_the_lowest_form_eV": 1.15}, {"between": "O2 and O1", "length_Å": 2.99, "saddle_above_the_lowest_form_eV": 1.15}], "energy_above_the_lowest_form_eV": {"O2": 0.0, "O1": 0.01, "O3": 0.06}, "neighbours_of_the_moving_ion": {"at_the_limiting_saddle": "1 Fe at 1.85 Å and 2 Sr at 2.34 to 2.40 Å", "nearest_other_atom_there": "O at 2.91 Å", "nearest_Fe_there_had_they_not_moved": "1.84 Å", "nearest_Fe_when_it_is_on_its_lattice_site": "1 at 2.15 Å"}, "by_the_learned_potential_alone": {"barrier_in_all_three_directions_without_size_correction_eV": null, "energies_along_the_limiting_hop_without_size_correction_eV": [0.02, 0.18, 1.3, 0.64, 0.22, 0.19, 0.0], "limiting_hop_bows_by_Å": 0.4}}, "structure": {"cell": {"a": 5.695, "b": 5.674, "c": 9.721, "beta": 126.11}, "sites": [["Sr", "4e", 0.2533, 0.0246, 0.7488], ["Fe", "2a", 0, 0, 0], ["W", "2d", 0.5, 0, 0.5], ["O", "4e", 0.1982, 0.0058, 0.2584], ["O", "4e", 0.2718, 0.7102, 0.0318], ["O", "4e", 0.3219, 0.2367, 0.0298]], "relaxed_in": "r²SCAN+U (U = 2.5 eV on Fe and 3 eV on W)", "starting_structure": "a measured one from the Crystallography Open Database"}, "ground_state": {"method": "r²SCAN+U", "program": "dft", "energy_above_hull_meV_per_atom": 0, "magnetic_order": "antiferromagnetic"}, "notes_on_the_results": {"notes": ["Those differ slightly, which adds to the error of any difference between the runs, and can by itself fail a check.", "As the potential relaxes it in this supercell, without DFT, the vacancy is lowest at O3. It is 0.02 eV higher at O1 and 0.06 eV higher at O2.", "The potential's figures are counted from its own lowest form, which it puts 0.06 eV below the one that is lowest in r²SCAN+U.", "The path also needs 3 other kinds of hop, with lower saddles, which this calculation left to the potential.", "The barrier isn't corrected for the strain between the defect and its periodic copies, which is often worth 0.1 eV. The potential's correction, from a cell of 320 atoms (16.1 Å), wasn't applied, since its energies shift there against each other by up to 0.30 eV, which is more than strain would explain, so the cell's size may matter more than usual. With the larger cell's energies, the potential's own barrier would go from 1.30 to 1.56 eV. No elastic band was run there, and its forms and saddles were only relaxed again, so one of them may have turned into another. By a sum over point charges, the charge's interaction with its copies makes the barrier too high by about 0.5 eV divided by the static permittivity, which wasn't calculated.", "The supercell's net moment is 0.0 μB with the vacancy at rest, and 0.0 at the saddle. Each was started from one pattern of spins, and other states of the spins or orbitals, which weren't searched, could shift the barrier.", "On the potential's vacancy and saddle, r²SCAN+U found forces of 0.82 eV/Å (rms). Relaxing them in r²SCAN+U moved atoms by up to 0.31 Å. That took 5 steps for the vacancy and 3 steps for the saddle.", "Of 23 candidate hops, the potential has a finished band for 15. With no correction for the cell's size, it has the limiting hop's top at 1.30 eV. The lowest hops that this calculation left to the potential are one from O2 to O3, of 2.73 Å, with its top at 0.28 eV; one from O1 to O3, of 2.72 Å along ⟨122⟩, at 0.29 eV; one from O1 to O3, of 2.72 Å, at 0.31 eV. Those with no finished band include one from O3 to O3, of 3.61 Å, whose roughly relaxed middle lies at 1.86 eV.", "The easiest path, which crosses the crystal along a, takes 1.07 eV, by a calculation that rests partly on structures which only the potential relaxed.", "The potential's own barrier has no value, since the top of a hop that may decide the barrier changes from 1.25 to 1.48 eV between supercells of 80 and 320 atoms. Taken as they stand, its energies give 1.30 eV in this supercell. PET-OMat learned the oxides and fluorides of Fe and W with a Hubbard U. PET-OMat takes no spins as input, and learned mostly from parallel ones.", "The remaining notes are on the crystal's structure and ground state.", "The lowest calculated mixture of competing phases rests on the fitted energy of Fe, with which that metal's compounds are usually off by 0.1 eV for each of its atoms, and seldom by over 0.3. Alloys and other metal-rich compounds of Fe are left out in r²SCAN+U, and one of them might lower the mixture."]}, "run_times": {"this_property": ["The learned potential PET-OMat, relaxations and nudged elastic bands for a vacancy's hops, then single points of the smaller cell in MACE-MPA-0 (79 atoms, at least 15 paths, minima and saddles relaxed again with 319 atoms): 13 min on 16 vCPUs (Intel Xeon).", "The learned potential PET-OMat, finite-difference Hessian to precondition DFT's steps, 7 runs (79 atoms): 30 to 67 s each on 4 vCPUs, summing to 5.4 min.", "r²SCAN+U single point, 8 runs (79 atoms, 1 k-point, spin-polarised, charged cell): 2.5 to 9.6 min each on 4 vCPUs (Intel Xeon), summing to 38 min.", "r²SCAN+U single point, with its SCF unconverged, 25 runs (79 atoms, 1 k-point, spin-polarised, charged cell): 11 to 32 min each on 4 vCPUs (Intel Xeon), summing to 8.3 h.", "r²SCAN+U single point, 29 runs (79 atoms, 1 k-point, spin-polarised, charged cell): 2.5 to 8.6 min each on 16 vCPUs, summing to 2.8 h.", "r²SCAN+U single point, 2 runs (79 atoms, 1 k-point, spin-polarised, charged cell): 17 to 18 min each on 4 vCPUs (Intel Xeon).", "Together these used 86 vCPU-hours."]}}